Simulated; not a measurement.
{"formula": "RhNbO4", "space_group": "Cmmm", "property": "orbital make-up of the electronic states", "method": {"name": "r²SCAN, with Löwdin's projections of the states", "program": "our DFT code", "known_error": "In our tests on 61 crystals, our DFT code and VASP agreed within 0.05 eV on a centre and 1 point on a share nine times in ten, but another choice of orbitals often changes a share by 10 to 60% of itself, and typically moves a centre by 0.1 eV, or by 0.3 for an early metal's d and 0.7 for a metal's p."}, "notes": ["Our DFT code projects the states on free atoms' orbitals, made orthogonal by Löwdin's method, and our own script averages over energy, so counts and shares are approximate.", "A shell's centre is the mean energy of the middle 80% of its filled states, over all its element's atoms, and its marks are the means around their 10% and 90% points. Its count includes its share of the bonds, so a formally empty shell has one too.", "What a shell has below the lowest energy that is counted, as in the 2s bands of N, O and F, is left out, so its count can be short.", "Energies are from the Fermi level, and states are counted down to −12 eV. A shell may have gaps between its marks, so its centre is a mean and needn't be a level. Weight in a distant band can pull a mark far out, and the centre too.", "Densities of states are of both spins, and are converged to about 5%, except beside narrow peaks and in dips. Those at the Fermi level are averaged over about 0.1 eV, so beside a steep edge they take in its tail.", "The rest of the states lies in shells that aren't named, such as most elements' outer s, or in no orbital, as between the atoms. Most metals' empty p shells aren't projected on, so their neighbours' counts and shares take in part of that weight."], "caution": "The crystal's structure or ground state is in some doubt; see the notes after the results.", "values": {"filled_shells": {"Rh 4d": {"electrons_per_atom": 7.2, "centre_eV": -2.81, "lower_mark_eV": -6.9, "upper_mark_eV": -0.7}, "Nb 4d": {"electrons_per_atom": 2.5, "centre_eV": -5.76, "lower_mark_eV": -7.5, "upper_mark_eV": -2.0}, "O 2p": {"electrons_per_atom": 4.8, "centre_eV": -4.83, "lower_mark_eV": -7.1, "upper_mark_eV": -2.2}}, "states_at_the_fermi_level_per_eV_per_atom": 0.13, "mean_states_per_eV_per_atom_in_ranges_from_the_fermi_level": {"−1.5 to 0 eV": 0.61, "−0.3 to 0 eV": 0.17, "0 to 0.3 eV": 0.11, "0 to 1.5 eV": 0.22}, "shares_at_the_fermi_level_percent": {"Rh 4d": 44, "O 2p": 31, "Nb 4d": 21, "the rest": 4}, "states_at_the_fermi_level_per_eV_per_atom_of_its_element": {"Rh 4d": 0.35, "Nb 4d": 0.17, "O 2p": 0.061}}, "structure": {"cell": {"a": 6.511, "b": 6.589, "c": 3.116}, "sites": [["Rh", "2a", 0, 0, 0], ["Nb", "2c", 0.5, 0, 0.5], ["O", "4h", 0.1975, 0, 0.5], ["O", "4i", 0, 0.3079, 0]], "relaxed_in": "r²SCAN", "starting_structure": "a calculated one from the Materials Project"}, "ground_state": {"method": "r²SCAN", "program": "our DFT code", "energy_above_hull_meV_per_atom": 51, "magnetic_order": "none"}, "notes_on_the_results": {"notes": ["Within 1.5 eV of the Fermi level the density of states, per eV and atom and averaged over about 0.1 eV, is highest (1.35) at −1.30 eV. It stays above half of that from −1.48 to −0.93 eV. Within 1.5 eV of the Fermi level it is lowest (0.11) at +0.05 eV.", "The remaining notes are on the crystal's structure and ground state.", "The crystal lies 51 meV per atom above another structure of this formula, one from our own calculations in space group P-42_1m.", "The ground state's bands, in r²SCAN, touch or overlap only slightly, and that functional can close a real gap."]}, "run_times": {"this_property": ["Our DFT code, r²SCAN single point with density of states (6 atoms, 704 k-points, 4,116-point k-mesh for the density of states): 10 s on 16 vCPUs (AMD EPYC)."]}}